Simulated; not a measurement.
{"formula": "La4Ti5Si4O22", "space_group": "C2/m", "property": "a calculation that gave no result", "of": {"calculation": "a slab", "settings": {"faces": 3, "most_electrons": 3000, "hybrid_electrons": 1200, "states": true, "thickness": 12, "hybrid": true}, "face": "(1 0 0)"}, "method": {"name": "a slab, for the crystal as relaxed in r²SCAN+U (U = 1.4 eV on Ti)", "program": "dft"}, "notes": ["The remaining notes are on the crystal's structure and ground state.", "r²SCAN+U can choose the wrong magnetic order, or give one to a crystal that really has none.", "A U can give moments to a compound with one d electron that really has none, as it does the metal SrVO₃, and VO₂, whose ions really pair."], "caution": "Some of these results are doubtful; see the notes after them.", "structure": {"cell": {"a": 13.616, "b": 5.727, "c": 11.164, "beta": 100.71}, "sites": [["La", "4i", 0.1432, 0, 0.2585], ["La", "4i", 0.4298, 0, 0.2544], ["Ti", "2a", 0, 0, 0], ["Ti", "2b", 0, 0.5, 0], ["Ti", "2c", 0, 0, 0.5], ["Ti", "4e", 0.25, 0.25, 0], ["Si", "4i", 0.2038, 0, 0.7294], ["Si", "4i", 0.3608, 0, 0.544], ["O", "4i", 0.0901, 0, 0.6584], ["O", "4i", 0.1498, 0, 0.0214], ["O", "4i", 0.2806, 0, 0.6356], ["O", "4i", 0.3116, 0, 0.4031], ["O", "4i", 0.3592, 0, 0.0262], ["O", "8j", 0.0218, 0.2563, 0.1311], ["O", "8j", 0.0709, 0.2683, 0.4131], ["O", "8j", 0.2245, 0.2347, 0.8117]], "relaxed_in": "r²SCAN+U (U = 1.4 eV on Ti)", "starting_structure": "a calculated one from the Materials Project"}, "ground_state": {"method": "r²SCAN+U", "program": "dft", "energy_above_hull_meV_per_atom": 0, "magnetic_order": "ferrimagnetic", "kind_of_order_is_decided_in_this_method": false}, "notes_on_the_results": {"notes": ["Those differ slightly, which adds to the error of any difference between the runs, and can by itself fail a check.", "The slab of (1 0 0) gave no values. A run needed more time or memory than it was given.", "The remaining notes are on the crystal's structure and ground state.", "The magnetic order is undecided, since the lowest states are too close to rank with confidence."]}, "run_times": {"this_calculation": ["The learned potential PET-OMat, first guess at the structure, which DFT may not use (35 atoms): 9 s on 4 vCPUs (Intel Xeon).", "The learned potential PET-OMat, screening and relaxations of candidate slabs, 6 runs: from 11 s (at most 96 atoms) to 15 min (at most 200 atoms, 8 faces) on 16 vCPUs, summing to 46 min.", "r²SCAN+U single point, with its SCF unconverged, 2 runs (105 atoms, 15 k-points, spin-polarised, cell with vacuum): 40 to 65 min each on 32 vCPUs (AMD EPYC).", "r²SCAN+U single point, out of memory (105 atoms, 15 k-points, spin-polarised, cell with vacuum): 10 s on 32 vCPUs (AMD EPYC).", "r²SCAN+U single point, 13 runs (spin-polarised): from 41 s (35 atoms, 90 k-points) to 31 min (70 atoms, 80 k-points, cell with vacuum) on 16 vCPUs (AMD EPYC), summing to 1.7 h.", "r²SCAN+U single point (105 atoms, 50 k-points, spin-polarised, cell with vacuum): 18 min on 32 vCPUs (AMD EPYC).", "r²SCAN+U relaxation in a fixed cell, 2 runs (spin-polarised): 4.0 min (35 atoms, 108 k-points, 6 steps) and 67 min (140 atoms, 4 k-points, cell with vacuum, 26 steps) on 16 vCPUs.", "r²SCAN+U relaxation in a fixed cell (210 atoms, 4 k-points, spin-polarised, cell with vacuum, 14 steps): 15 min on 32 vCPUs (AMD EPYC).", "r²SCAN+U single point with band energies (210 atoms, 9 k-points, bands at 14 k-points, spin-polarised, cell with vacuum): 18 min on 32 vCPUs (AMD EPYC).", "r²SCAN+U single point with band energies, 2 runs (35 atoms, bands at 1 k-point, spin-polarised): 18 s (18 k-points) and 33 s (48 k-points) on 16 vCPUs (AMD EPYC).", "HSE06 single point with band energies, 2 runs (35 atoms, 18 k-points, bands at 2 k-points, spin-polarised): 19 to 23 min each on 16 vCPUs (AMD EPYC).", "PBEsol+U single point, 2 runs (35 atoms, 6 k-points, spin-polarised): 18 to 30 s each on 4 vCPUs (AMD EPYC).", "PBEsol+U search for the lowest filling of the orbitals (35 atoms, 6 k-points, spin-polarised, light settings): 3.5 min on 4 vCPUs (AMD EPYC).", "HSE06 single point (140 atoms, 4 k-points, spin-polarised, cell with vacuum): 18 h on 32 vCPUs (Intel Xeon).", "r²SCAN+U single point, 2 runs (105 atoms, spin-polarised, cell with vacuum): 32 min (15 k-points) and 78 min (50 k-points) on 32 vCPUs.", "Together these used 793 vCPU-hours."]}}